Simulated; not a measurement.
{"material": "amorphous Ta₈₆Bi₁₄ oxide", "family": "optical oxide films and glasses", "design": {"base": "Ta", "second": "Bi", "second_percent": 14, "third": null, "third_percent": 0, "fourth": null, "fourth_percent": 0}, "nominal_atomic_percent": {"Bi": 4.17, "O": 70.24, "Ta": 25.6}, "method": "One cell of this glass, which learned potentials quenched from the melt and DFT then relaxed. One cell's values scatter about the glass's. Springs kept the hot anions from pairing. So fast a quench leaves more disorder than a real glass has, and the composition may really crystallise or unmix. VASP then calculated the cells in r²SCAN+rVV10 at one k-point, without spin. A cell counts as relaxed if no force is over 0.15 eV/Å. A learned potential proposes how the ions follow a strain or a field, and directions in which it slides are pinned. That can leave one cell's modulus a fifth too high. The moduli are Voigt's averages, an upper bound. Neighbours are counted within 1.32 times the cation's usual distance to its three nearest anions, and their means are over the cations. The mean bond length averages each kind of bond's median. The formation energy is from the elements' crystals and molecules, whose runs had their own cutoff and k-meshes, with no correction. The electrons' responses are plain r²SCAN's. The spectrum is of independent electrons on a finer mesh, with the empty bands raised by HSE06's shift. Tauc's line is fitted where α is 30,000 to 200,000 per cm, and no gap is given where it ends well below the cells' lowest transitions. The index is at 633 nm, from ε∞ in a finite field, with that spectrum's dispersion.", "check_against_measurements": {"summary": "Against measurements on dense films and bulk glasses of oxides and oxynitrides, this method's mean error, and its root-mean-square error in a change, were: density 1% low and 5% (45 cases); Young's modulus 18% low and 21% (29 cases); index 1% high and 3% (34 cases); dielectric constant κ 3% low and 37% (76 cases); Tauc gap 13% low and 23% (31 cases, and 1 with no value). Over amorphous materials of all sorts, they were 1% high and 2% for 50 bond lengths, and 1% high and 13% for 53 coordination numbers. No formation energy or thermal conductivity was compared.", "properties": {"density": {"bar": "met", "least_change_taken_as_resolved": "12%"}, "Young's modulus": {"bar": "missed, with an error in a change of 21% (23% among films), against a bar of 11% and 64% for predicting no change", "least_change_taken_as_resolved": "26%"}, "refractive index": {"bar": "missed, with an error in a change of 4.1% among films, against a bar of 3.5% and 19% for predicting no change", "least_change_taken_as_resolved": "7%"}, "dielectric constant κ": {"bar": "missed, with an error in a change of 37% (45% among films), against a bar of 15% and 90% for predicting no change", "least_change_taken_as_resolved": "57%"}, "Tauc gap": {"bar": "missed, with an error in a change of 23%, against a bar of 9% and 39% for predicting no change", "least_change_taken_as_resolved": "26%"}, "mean bond length": {"bar": "missed, with an error in a change of 2.7% among films, against a bar of 2% and 22% for predicting no change", "least_change_taken_as_resolved": "4%"}, "mean coordination number": {"bar": "missed, with an error in a change of 13% (15% among films), against a bar of 10% and 69% for predicting no change", "least_change_taken_as_resolved": "17%"}}}, "atoms_in_the_cell": {"Bi": 4, "O": 71, "Ta": 26}, "density_g_per_cm3": 7.847, "youngs_modulus_gpa": 86.168, "mean_coordination": 5.7, "mean_bond_length_angstrom": 2.019, "formation_energy_ev_per_atom": -2.887, "static_dielectric_constant": 20.956, "refractive_index": 2.158, "tauc_gap_ev": 4.519, "bulk_modulus_gpa": 67.785, "shear_modulus_gpa": 33.447, "electronic_dielectric_constant": 4.455, "hse06_gap_between_levels_at_gamma_ev": 4.196, "failures": [], "structure_from_the_learned_potential": {"cubic_cell_side_angstrom": 11.391, "positions_angstrom": {"Bi": [[2.635, 9.105, 2.85], [6.727, 8.213, 5.66], [5.68, 4.992, 11.368], [4.033, 5.807, 7.082]], "O": [[2.269, 0.074, 10.412], [6.95, 9.238, 0.936], [4.727, 9.889, 10.562], [0.463, 11.32, 3.776], [6.768, 6.468, 1.091], [0.836, 1.626, 1.801], [7.745, 11.094, 9.956], [2.191, 3.713, 7.377], [2.28, 8.903, 7.875], [7.364, 8.08, 7.901], [5.138, 0.757, 11.369], [0.998, 1.974, 5.787], [3.925, 11.258, 2.076], [7.542, 10.58, 7.227], [6.07, 6.298, 6.743], [0.226, 4.628, 9.06], [7.745, 1.839, 6.687], [7.854, 3.725, 2.895], [9.845, 0.983, 9.105], [4.32, 6.581, 0.52], [0.697, 4.049, 3.593], [8.587, 7.963, 2.426], [3.233, 2.578, 1.387], [10.101, 0.38, 5.966], [4.558, 7.514, 8.729], [10.733, 0.25, 0.033], [9.111, 6.351, 6.693], [0.234, 7.274, 7.784], [7.592, 4.286, 7.543], [6.19, 8.594, 3.383], [8.132, 8.309, 10.267], [5.058, 1.383, 7.079], [7.794, 1.161, 4.193], [4.388, 8.869, 1.629], [9.636, 1.585, 2.277], [5.017, 4.994, 2.439], [2.656, 2.56, 3.782], [6.766, 11.341, 2.149], [6.805, 2.295, 9.144], [5.061, 9.555, 6.007], [0.858, 2.159, 9.699], [10.158, 8.424, 0.453], [5.713, 2.469, 2.765], [5.926, 3.6, 5.393], [2.766, 5.058, 10.113], [2.476, 11.033, 5.894], [6.444, 6.199, 4.003], [3.502, 2.352, 9.509], [9.404, 5.721, 9.087], [3.089, 4.811, 5.248], [0.52, 6.607, 11.006], [9.285, 5.852, 0.342], [7.975, 10.025, 4.674], [0.396, 9.697, 9.88], [2.474, 8.176, 10.563], [9.35, 3.263, 10.391], [0.263, 9.523, 5.936], [0.264, 3.947, 0.545], [0.849, 10.026, 1.401], [3.71, 7.259, 3.533], [4.886, 4.128, 7.964], [9.882, 9.423, 8.232], [2.336, 5.081, 1.585], [4.55, 0.65, 4.549], [6.668, 5.867, 9.728], [0.147, 4.78, 6.164], [7.653, 1.852, 0.471], [0.62, 11.235, 7.859], [9.502, 10.447, 2.404], [1.742, 7.711, 1.519], [4.05, 10.808, 8.346]], "Ta": [[2.407, 6.281, 0.211], [10.653, 5.75, 7.525], [2.008, 3.565, 9.148], [5.235, 7.074, 2.545], [5.388, 10.412, 0.929], [0.15, 0.419, 9.699], [8.161, 9.583, 8.806], [0.531, 8.61, 0.088], [0.613, 0.148, 5.612], [3.609, 8.91, 9.243], [10.439, 4.72, 10.717], [3.93, 0.584, 9.92], [6.207, 2.933, 7.268], [0.416, 9.227, 7.734], [7.834, 9.676, 2.787], [8.216, 1.595, 10.086], [1.552, 3.347, 2.029], [8.377, 7.508, 0.574], [8.284, 0.299, 5.832], [4.045, 1.606, 2.87], [6.266, 4.341, 3.71], [4.29, 11.23, 6.231], [7.809, 1.819, 2.42], [1.576, 3.766, 5.282], [11.023, 0.175, 1.942], [7.584, 6.047, 8.124]]}}, "structure_relaxed_by_dft": {"cubic_cell_side_angstrom": 11.221, "positions_angstrom": {"Bi": [[2.474, 9.007, 2.817], [6.827, 7.989, 5.481], [5.107, 4.814, 0.101], [4.017, 5.61, 6.594]], "O": [[2.24, 0.155, 9.675], [6.975, 9.207, 0.822], [4.931, 9.036, 10.326], [0.517, 11.217, 3.625], [6.438, 6.521, 1.095], [1.304, 1.704, 1.674], [7.71, 10.847, 10.016], [2.068, 4.253, 7.333], [2.119, 8.79, 7.787], [6.699, 8.271, 7.905], [4.975, 0.431, 10.737], [1.325, 1.788, 6.263], [3.829, 11.008, 1.864], [7.46, 10.629, 7.145], [6.038, 6.285, 6.772], [0.012, 4.749, 8.699], [7.47, 1.985, 6.291], [8.068, 4.071, 3.081], [9.635, 0.954, 8.792], [3.827, 6.311, 0.939], [0.559, 2.837, 3.929], [8.52, 8.043, 2.396], [3.846, 2.57, 1.792], [10.048, 0.589, 5.767], [3.94, 6.888, 8.364], [10.666, 0.531, 11.113], [8.635, 6.58, 6.712], [0.169, 7.067, 7.2], [7.459, 4.385, 7.726], [6.131, 8.536, 3.29], [7.884, 7.852, 9.904], [4.792, 1.285, 7.439], [8.123, 1.151, 3.855], [4.25, 8.641, 1.599], [9.99, 2.082, 2.069], [4.964, 4.896, 2.591], [3.102, 1.584, 3.926], [6.289, 11.12, 2.159], [6.811, 2.167, 9.074], [4.979, 9.117, 5.869], [0.778, 2.246, 9.143], [9.835, 8.462, 0.277], [6.123, 2.506, 2.911], [5.687, 3.746, 5.463], [2.952, 5.068, 10.234], [2.656, 10.756, 5.641], [6.282, 6.219, 4.112], [3.317, 2.582, 9.468], [9.132, 5.794, 9.017], [2.627, 4.124, 4.579], [0.28, 6.57, 10.831], [9.051, 5.764, 0.46], [7.974, 9.968, 4.582], [0.251, 9.577, 9.596], [2.299, 8.085, 10.427], [9.311, 3.219, 10.308], [0.298, 9.403, 5.679], [0.766, 4.204, 10.966], [0.872, 9.99, 1.245], [3.547, 7.227, 3.687], [4.732, 4.078, 7.847], [9.574, 9.067, 7.968], [1.87, 4.707, 1.991], [5.279, 0.437, 4.723], [6.119, 5.781, 9.69], [10.752, 4.504, 5.932], [7.674, 1.818, 0.618], [0.479, 10.991, 7.551], [9.314, 10.714, 2.126], [1.442, 7.524, 1.581], [4.158, 10.284, 8.201]], "Ta": [[1.931, 5.864, 0.545], [10.174, 5.697, 7.271], [1.844, 3.818, 9.181], [5.053, 7.006, 2.628], [5.225, 10.065, 0.691], [0.245, 0.474, 9.363], [7.924, 9.51, 8.67], [0.427, 8.552, 0.015], [0.736, 0.093, 5.491], [3.532, 8.496, 9.078], [10.194, 4.849, 10.427], [3.938, 0.807, 9.234], [6.225, 3.055, 7.358], [0.294, 8.987, 7.524], [7.745, 9.792, 2.671], [8.26, 1.517, 10.019], [2.221, 2.959, 2.794], [8.12, 7.436, 0.608], [8.232, 0.413, 5.645], [4.66, 1.156, 2.925], [6.282, 4.318, 3.799], [4.42, 10.83, 6.216], [8.179, 2.284, 2.401], [1.166, 3.517, 5.572], [11.067, 0.463, 1.8], [7.222, 6.345, 8.356]]}}, "run_times": ["melt and quench on the learned potential PET-MAD-S 1.6 (with VASP's single points, to correct its pressure), 6 runs (100 to 101 atoms): 5,908 to 10,156 s each on 4 vCPUs (AMD EPYC).", "r²SCAN+rVV10 relaxation in VASP, 6 runs (100 to 101 atoms): 653 to 2,848 s each on 16 vCPUs (AMD EPYC, Intel Xeon).", "r²SCAN response to a field in VASP, 4 runs (100 to 101 atoms): 1,616 to 7,521 s each on 16 vCPUs (AMD EPYC, Intel Xeon).", "r²SCAN response to a field in VASP (again, by damped steps, as the Born charges had missed their sum rule), 4 runs (100 to 101 atoms): 2,010 to 4,722 s each on 16 vCPUs (AMD EPYC, Intel Xeon).", "r²SCAN+rVV10 force constants in VASP, 4 runs (100 to 101 atoms): 665 to 822 s each on 16 vCPUs (AMD EPYC).", "r²SCAN+rVV10 elastic constants in VASP, 6 runs (100 to 101 atoms): 840 to 1,955 s each on 16 vCPUs (AMD EPYC, Intel Xeon).", "HSE06 levels in VASP, 4 runs (100 to 101 atoms): 329 to 387 s each on 16 vCPUs (AMD EPYC).", "r²SCAN optical spectrum in VASP, 4 runs (100 to 101 atoms): 619 to 2,198 s each on 16 vCPUs (AMD EPYC, Intel Xeon)."]}